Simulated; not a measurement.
{"formula": "Sc4CoRh2", "space_group": "R-3m", "property": "magnetic ordering temperature, exchange couplings and magnons", "method": {"name": "r²SCAN linear response, with a classical Monte Carlo", "program": "The DFT code and UppASD 6.0.2"}, "notes": ["The spins are turned slightly, with all the electrons free to relax, and the energy is mapped on E = −Σ J e·e over pairs of unit vectors, so a positive J favours parallel spins.", "The model leaves out anisotropy, which can hold a collinear order against a small gain.", "The Curie–Weiss temperature is much rougher than an ordering temperature, and can have the wrong sign where couplings compete.", "A coupling's neighbours are the number of such pairs that an atom of its first site has, on average.", "The remaining notes are on the crystal's structure and ground state.", "r²SCAN puts the magnetic metals Cr, Fe and Co too low in energy beside many of their compounds, so one that has been made can seem unstable, most of all where that element is among its competing phases.", "r²SCAN can give a metal moments that are too large, or that the real one lacks, and can choose the wrong order."], "caution": "Some of these results are doubtful; see the notes after them.", "values": {"neel_temperature_K": null, "mean_field_temperature_K": null, "curie_weiss_temperature_K": -79, "model_keeps_the_order": false, "magnon_bandwidth_meV": null, "mean_spins_by_hirshfeld_partitioning_μB": {"Co": 1.07}, "chief_couplings": [{"pair": "Co–Co", "distance_Å": 4.5, "neighbours": 6, "spins": "67% opposed", "J_meV": -0.21}, {"pair": "Co–Co", "distance_Å": 7.75, "neighbours": 6, "spins": "67% opposed", "J_meV": -3.0}, {"pair": "Co–Co", "distance_Å": 7.79, "neighbours": 6, "spins": "67% opposed", "J_meV": -2.12}, {"pair": "Co–Co", "distance_Å": 8.96, "neighbours": 2, "spins": "parallel", "J_meV": 0.97}, {"pair": "Co–Co", "distance_Å": 8.96, "neighbours": 4, "spins": "parallel", "J_meV": -0.79}, {"pair": "Co–Co", "distance_Å": 8.99, "neighbours": 2, "spins": "parallel", "J_meV": 1.24}, {"pair": "Co–Co", "distance_Å": 8.99, "neighbours": 4, "spins": "parallel", "J_meV": -0.44}, {"pair": "Co–Co", "distance_Å": 10.03, "neighbours": 4, "spins": "parallel", "J_meV": 1.05}, {"pair": "Co–Co", "distance_Å": 10.03, "neighbours": 8, "spins": "opposed", "J_meV": 0.63}, {"pair": "Co–Co", "distance_Å": 12.7, "neighbours": 2, "spins": "parallel", "J_meV": 1.48}, {"pair": "Co–Co", "distance_Å": 12.7, "neighbours": 4, "spins": "parallel", "J_meV": 0.24}]}, "structure": {"cell": {"a": 4.497, "c": 21.92}, "sites": [["Sc", "6c", 0, 0, 0.1252], ["Sc", "6c", 0, 0, 0.3761], ["Co", "3a", 0, 0, 0], ["Rh", "6c", 0, 0, 0.2523]], "relaxed_in": "r²SCAN", "starting_structure": "a calculated one from the Alexandria database"}, "ground_state": {"method": "r²SCAN", "program": "dft", "energy_above_hull_meV_per_atom": 74, "magnetic_order": "antiferromagnetic"}, "notes_on_the_results": {"notes": ["In this calculation it is a metal. The spins of Co are given the atoms' own moments, by Hirshfeld's partitioning, since the DFT code's figure for the moment that turns with each is much smaller, or of the other sign. The magnons depend on that choice, and are rough.", "All of one atom's couplings add up to: Co +16.5 meV. In such a sum each counts as positive where it favours this order. The model fades them out between 12 and 24 Å, and each sum is of the faded ones, though the chief couplings are given whole. Couplings that aren't listed change these sums markedly. Pairs that the crystal's symmetry relates have different couplings in this order, which no Heisenberg model on a rigid lattice would give. One cause may be that the order strains the cell, so that the pairs' lengths differ from those listed by up to 0.04 Å. The couplings are therefore averaged, and then add up to: Co +9.74 meV. In the model, parallel spins lie 15 meV per spin above this order, with the structure held.", "Cooled in UppASD, the model ends in a spiral or canted state, 8.3 meV per spin below this order. That gain is 62.9% of the cooled state's energy. In that state the Co–Co pairs at 7.75 Å that are parallel in this order have a mean cosine of −0.22, and the Co–Co pairs at 10.03 Å that are opposed in this order have a mean cosine of +0.12. That is for the averaged couplings. With those that were calculated, a small turn lowers this order's energy markedly, so a canted state or another order may lie lower.", "In a classical Monte Carlo (UppASD) the cooled state orders at 74 K, against 100 K in mean field. Since that state isn't the collinear order that was calculated, neither of its temperatures is given as a value. Couplings from small turns may not hold so far from the calculated order, so they suggest only that turning some spins would lower it. Moments this small change their size as they turn, which the model leaves out, so the temperatures may be wrong by a factor of two or more.", "The response is on a k-mesh of 378 points, with a smearing of 0.1 eV.", "A metal's distant couplings converge slowly. In our test on 142 metals of up to 16 atoms, by the force theorem, a k-mesh 1.5 times as fine, with the couplings faded out by 36 Å, changed the mean-field temperature by a median 1%. It changed those stiffnesses and magnon speeds that we would give as values by a median 3%, and one in ten by over 14%, and it reversed the order's stability against small turns in 9 of the metals.", "The remaining notes are on the crystal's structure and ground state.", "In its magnetic order, a distortion strains the crystal by up to 0.5%, which is averaged out in the structure that is given."]}, "run_times": {"this_property": ["r²SCAN single point (14 atoms, 54 k-points, spin-polarised, light settings): 8 s on 4 vCPUs (AMD EPYC).", "r²SCAN single point with exchange couplings (14 atoms, 378 k-points, spin-polarised): 30 min on 16 vCPUs (Intel Xeon).", "UppASD, classical Heisenberg Monte Carlo temperature scan with the model's ground state (2 spins and 476 couplings per cell, supercells of some thousands of spins): 14 min on 2 vCPUs (AMD EPYC).", "Together these used 8.6 vCPU-hours."]}}